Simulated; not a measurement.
{"material": "amorphous SiO₂/largely crystalline HfO₂ with an oxide layer of 50% B and 50% La", "family": "dipole layers between amorphous silica and largely crystalline hafnia", "design": {"dopant": "B", "codopant": "La", "share": 50}, "added_cations_1e14_per_cm2": {"B": 3.63, "La": 3.63}, "method": "Learned potentials made this structure. NEP89 quenched the two films, and PET-MAD relaxed them, and then, with every mass set to 25 u, melted the middle of the stack at 5000 K, held it at 3200 K for 4.5 ps, cooled it to 1400 K in 9 ps and then to 100 K, and relaxed it. r²SCAN at 500 eV (PAW, Γ point, dipole correction) then relaxed it for up to 12 steps, towards 0.12 eV/Å. Atoms tagged 0 stayed where the potentials put them, and those tagged 2 moved as one body. The undoped stacks' and crystalline oxides' values were calculated beforehand in the DFT code, with the same PAW files. A threshold shift is the vacuum step of a blank, which is the same stack with a layer of HfO₂, less this stack's.", "check_against_measurements": "This method missed its check: for six elements, differences between mean shifts were 0.32 V off, where 0.25 was allowed and predicting no change gives 0.44. That supports a large change's direction, and not its size. The other quantities are unchecked.", "limits": "There is no silicon channel, gate metal or fixed charge, and the layer was put at the interface by hand. The potentials have no explicit long-range electrostatics. PET-MAD's energies favour large dipoles more than r²SCAN's do, so it probably exaggerates differences between layers. The slab's free faces can set its gap. The melt's height is fixed by an assumed volume for each oxide, which the added thickness mostly repeats.", "note": "This is one small glass. Its step scatters from glass to glass by 0.6 to 1.2 V, depending on the layer, so only the mean of many is a prediction. A state's shares are as the DFT code divides it among the atoms, and another division would give other shares.", "zero_of_the_shifts": "The blank only adds HfO₂ to HfO₂, which should shift nothing, yet its vacuum step lies 0.26 ± 0.05 V from that of the stack with no layer, for an unknown cause. So the zero of these shifts is unsure by about that much, and those from the blank were mostly more negative than the measured ones.", "threshold_shift_of_all_cells_V": {"mean": -0.439, "standard_error": 0.071, "cells": 127, "mean_from_the_stack_with_no_layer": -0.179}, "r2SCAN": {"vacuum_step_hafnia_less_silica_eV": -0.946, "slab_gap_eV": 4.431, "highest_filled_state_shares": {"O": 0.96, "Si": 0.0, "Hf": 0.04, "La": 0.0, "B": 0.0}, "lowest_empty_state_shares": {"O": 0.39, "Si": 0.0, "Hf": 0.61, "La": 0.0, "B": 0.0}, "threshold_shift_V": -1.44, "largest_force_left_eV_per_angstrom": 0.112, "dopants": {"B": {"effective_coordination_number": 3.18, "oxygen_bond_angstrom": 1.396, "share_of_its_oxygens_on_Si": 0.15, "share_of_its_oxygens_on_Hf": 0.85}, "La": {"effective_coordination_number": 4.78, "oxygen_bond_angstrom": 2.39, "share_of_its_oxygens_on_Si": 0.47, "share_of_its_oxygens_on_Hf": 0.47}}, "Si_O_Si_bridges": 42, "oxygens_on_one_Si": 12, "O_O_bonds": 0}, "structure_from_the_learned_potentials": {"cell_angstrom": [10.5, 10.5, 29.0], "elements": "O Si Si Si O O O Si O O O Si Si O Si O Si Si Si O Si O O Si O O O Si Si O O O O O Si O O Si O O Si O O O O Si O O Si O O O O Si O Si O O O Si Si O O Si O O O O O O O O Hf O O Hf O O O O Hf O O Hf Hf O Hf O O O Hf O Hf O O O O O Hf O Hf O O O Hf O O Hf O O Hf Hf O O Hf O O O O Hf Hf O O O O Hf O Hf O O Hf O O O Hf O O O Hf O Hf O O Hf O La O La B O O La O O B O O O B La O B O O", "tags": "11100011111001000110111001011001110001011000001100101011000001110010000121212211121221122211111221212111221211112122221122111122221211222222112111111111111111111111", "positions_angstrom": [[2.24, 3.057, 12.073], [4.856, 4.241, 11.322], [6.684, 7.017, 9.004], [1.159, 3.825, 5.892], [6.919, 7.622, 5.908], [6.469, 1.469, 6.129], [10.073, 3.944, 9.704], [9.41, 2.655, 10.454], [0.368, 4.972, 16.169], [7.646, 10.284, 10.994], [3.264, 1.079, 10.691], [8.874, 3.632, 6.218], [10.361, 4.846, 8.393], [7.347, 2.148, 19.88], [3.841, 4.795, 5.696], [1.033, 4.197, 7.479], [7.846, 0.888, 6.807], [7.216, 0.883, 9.907], [4.256, 10.489, 9.947], [4.77, 3.497, 5.297], [7.164, 6.153, 11.172], [10.094, 1.25, 9.986], [1.471, 5.009, 13.668], [8.081, 8.376, 6.792], [1.217, 0.791, 8.129], [9.686, 2.976, 12.02], [1.856, 8.238, 7.31], [1.038, 4.114, 14.957], [0.506, 0.027, 9.402], [8.982, 2.022, 6.511], [10.392, 9.069, 8.762], [6.339, 4.82, 11.586], [4.414, 9.208, 10.866], [8.231, 6.92, 12.048], [2.26, 1.358, 7.026], [3.602, 4.779, 7.295], [3.718, 9.927, 8.519], [3.819, 10.292, 14.382], [2.317, 4.683, 5.104], [7.81, 2.386, 10.279], [3.446, 1.964, 12.032], [7.567, 8.204, 8.351], [1.594, 2.268, 5.877], [10.159, 4.002, 5.266], [4.715, 6.122, 5.374], [6.066, 3.047, 6.18], [1.309, 5.449, 11.095], [5.598, 0.869, 9.74], [0.318, 7.854, 7.785], [0.245, 6.421, 8.559], [1.141, 9.849, 10.713], [8.157, 9.908, 6.25], [3.304, 1.005, 13.334], [4.162, 3.597, 8.238], [10.494, 2.93, 14.501], [2.131, 4.702, 12.207], [7.372, 3.883, 5.656], [3.384, 2.216, 7.838], [7.768, 0.681, 8.392], [3.17, 9.232, 7.143], [5.41, 7.195, 6.384], [4.294, 4.041, 9.793], [7.731, 5.912, 9.618], [9.32, 2.391, 13.492], [5.585, 6.609, 7.899], [2.811, 0.039, 6.25], [4.833, 2.793, 12.046], [9.612, 7.793, 6.664], [8.996, 4.578, 7.54], [4.389, 8.449, 6.452], [5.712, 3.369, 7.752], [3.74, 5.238, 12.049], [4.259, 0.039, 23.468], [5.613, 6.873, 13.459], [5.731, 0.04, 22.083], [2.422, 0.123, 19.746], [2.966, 8.796, 23.84], [8.251, 7.038, 21.888], [5.548, 5.915, 16.759], [4.035, 1.409, 19.394], [10.312, 1.304, 17.649], [8.254, 3.539, 21.89], [6.973, 5.302, 20.322], [4.259, 3.539, 23.47], [6.843, 5.292, 22.374], [2.294, 7.889, 12.43], [6.552, 6.504, 15.091], [5.726, 7.04, 22.08], [0.16, 1.789, 23.891], [0.159, 8.79, 23.893], [4.751, 0.444, 17.517], [1.877, 8.713, 20.274], [8.314, 3.943, 19.642], [1.693, 1.933, 20.282], [9.927, 3.215, 18.543], [3.005, 0.04, 21.882], [5.407, 8.788, 23.896], [3.189, 9.762, 18.05], [9.511, 3.539, 23.471], [9.701, 7.958, 17.829], [1.592, 5.294, 22.369], [6.233, 9.666, 17.714], [2.164, 3.599, 17.998], [1.57, 1.632, 16.788], [1.596, 1.791, 22.367], [0.475, 7.042, 22.078], [6.064, 3.863, 15.129], [6.846, 1.789, 22.376], [6.327, 1.872, 17.739], [9.467, 5.818, 18.979], [4.2, 7.817, 12.23], [5.99, 6.111, 18.776], [5.731, 3.54, 22.084], [4.604, 7.333, 19.371], [1.595, 8.792, 22.366], [0.48, 0.041, 22.077], [0.157, 5.291, 23.893], [5.404, 5.291, 23.896], [1.918, 5.155, 20.121], [3.204, 3.271, 19.735], [9.509, 7.04, 23.47], [8.257, 0.033, 21.89], [4.664, 4.432, 18.872], [7.53, 8.227, 15.493], [9.997, 8.693, 13.029], [5.53, 3.693, 17.038], [3.003, 3.542, 21.886], [9.514, 0.037, 23.47], [8.217, 5.292, 23.844], [8.22, 1.792, 23.845], [8.081, 9.219, 17.182], [2.963, 5.296, 23.84], [0.662, 10.467, 18.727], [3.934, 2.413, 16.945], [6.844, 8.79, 22.374], [2.999, 7.049, 21.884], [0.478, 3.542, 22.078], [2.967, 1.792, 23.839], [4.256, 7.041, 23.469], [5.407, 1.789, 23.896], [0.718, 5.002, 18.104], [8.317, 0.679, 18.268], [8.217, 8.789, 23.846], [2.748, 7.022, 19.739], [4.742, 0.308, 15.558], [0.956, 10.334, 13.022], [5.972, 7.192, 10.522], [7.858, 9.312, 13.012], [7.315, 1.522, 18.656], [1.763, 6.764, 17.992], [7.931, 5.178, 14.596], [0.26, 7.409, 11.289], [7.866, 2.84, 14.025], [2.408, 3.491, 15.533], [8.971, 7.004, 18.476], [7.232, 4.316, 18.008], [9.738, 10.264, 16.396], [9.329, 0.786, 13.434], [2.516, 2.714, 16.724], [1.282, 8.92, 16.867], [7.629, 7.353, 18.442], [7.314, 3.958, 14.562], [2.39, 9.684, 14.886], [4.691, 9.27, 13.51]]}, "structure_after_r2SCAN": {"cell_angstrom": [10.5, 10.5, 29.0], "elements": "O Si Si Si O O O Si O O O Si Si O Si O Si Si Si O Si O O Si O O O Si Si O O O O O Si O O Si O O Si O O O O Si O O Si O O O O Si O Si O O O Si Si O O Si O O O O O O O O Hf O O Hf O O O O Hf O O Hf Hf O Hf O O O Hf O Hf O O O O O Hf O Hf O O O Hf O O Hf O O Hf Hf O O Hf O O O O Hf Hf O O O O Hf O Hf O O Hf O O O Hf O O O Hf O Hf O O Hf O La O La B O O La O O B O O O B La O B O O", "tags": "11100011111001000110111001011001110001011000001100101011000001110010000121212211121221122211111221212111221211112122221122111122221211222222112111111111111111111111", "positions_angstrom": [[2.425, 3.046, 12.075], [5.023, 4.204, 11.28], [6.714, 6.989, 8.981], [1.159, 3.825, 5.892], [6.919, 7.622, 5.908], [6.469, 1.469, 6.129], [10.098, 3.919, 9.688], [9.472, 2.629, 10.462], [0.609, 5.05, 16.043], [7.683, 10.261, 10.983], [3.336, 1.01, 10.738], [8.874, 3.632, 6.218], [10.361, 4.846, 8.393], [7.607, 2.229, 19.694], [3.841, 4.795, 5.696], [1.033, 4.197, 7.479], [7.846, 0.888, 6.807], [7.25, 0.872, 9.914], [4.317, 10.46, 9.928], [4.77, 3.497, 5.297], [7.32, 6.108, 11.109], [10.174, 1.208, 10.062], [1.597, 5.072, 13.522], [8.081, 8.376, 6.792], [1.217, 0.791, 8.129], [9.787, 3.017, 12.004], [1.856, 8.238, 7.31], [1.243, 4.17, 14.835], [0.55, -0.004, 9.398], [8.982, 2.022, 6.511], [10.392, 9.069, 8.762], [6.515, 4.765, 11.531], [4.55, 9.136, 10.754], [8.437, 6.884, 11.908], [2.26, 1.358, 7.026], [3.602, 4.779, 7.295], [3.718, 9.927, 8.519], [4.048, 10.26, 14.297], [2.317, 4.683, 5.104], [7.875, 2.356, 10.303], [3.62, 1.948, 12.023], [7.567, 8.204, 8.351], [1.594, 2.268, 5.877], [10.159, 4.002, 5.266], [4.715, 6.122, 5.374], [6.066, 3.047, 6.18], [1.565, 5.366, 10.918], [5.634, 0.879, 9.734], [0.318, 7.854, 7.785], [0.245, 6.421, 8.559], [1.272, 9.777, 10.641], [8.157, 9.908, 6.25], [3.51, 1.022, 13.342], [4.162, 3.597, 8.238], [10.711, 2.949, 14.447], [2.33, 4.692, 12.114], [7.372, 3.883, 5.656], [3.384, 2.216, 7.838], [7.768, 0.681, 8.392], [3.17, 9.232, 7.143], [5.41, 7.195, 6.384], [4.351, 4.036, 9.791], [7.783, 5.88, 9.524], [9.519, 2.393, 13.476], [5.585, 6.609, 7.899], [2.811, 0.039, 6.25], [5.02, 2.743, 11.977], [9.612, 7.793, 6.664], [8.996, 4.578, 7.54], [4.389, 8.449, 6.452], [5.712, 3.369, 7.752], [3.947, 5.208, 12.051], [4.531, 0.132, 23.321], [5.922, 6.907, 13.375], [6.003, 0.133, 21.936], [2.659, 0.215, 19.603], [3.238, 8.889, 23.693], [8.523, 7.131, 21.742], [5.754, 6.002, 16.66], [4.275, 1.502, 19.23], [10.558, 1.383, 17.471], [8.526, 3.632, 21.743], [7.239, 5.379, 20.174], [4.531, 3.632, 23.324], [7.115, 5.385, 22.227], [2.525, 7.81, 12.334], [6.825, 6.469, 15.005], [5.998, 7.133, 21.934], [0.432, 1.882, 23.744], [0.431, 8.883, 23.746], [5.004, 0.496, 17.408], [2.125, 8.804, 20.127], [8.574, 4.021, 19.482], [1.952, 2.038, 20.14], [10.193, 3.294, 18.381], [3.278, 0.133, 21.735], [5.679, 8.881, 23.749], [3.438, 9.822, 17.931], [9.783, 3.632, 23.324], [9.957, 8.071, 17.799], [1.864, 5.387, 22.222], [6.501, 9.755, 17.681], [2.446, 3.685, 17.83], [1.827, 1.709, 16.632], [1.868, 1.884, 22.22], [0.747, 7.135, 21.931], [6.337, 4.132, 14.998], [7.118, 1.882, 22.229], [6.576, 1.953, 17.56], [9.727, 5.889, 18.858], [4.431, 7.778, 12.155], [6.23, 6.189, 18.648], [6.003, 3.633, 21.937], [4.848, 7.394, 19.261], [1.867, 8.885, 22.219], [0.752, 0.134, 21.93], [0.43, 5.384, 23.746], [5.676, 5.384, 23.75], [2.181, 5.229, 19.975], [3.448, 3.363, 19.595], [9.781, 7.133, 23.323], [8.529, 0.126, 21.743], [4.936, 4.483, 18.727], [7.764, 8.242, 15.417], [10.216, 8.685, 12.961], [5.761, 3.773, 16.911], [3.276, 3.635, 21.74], [9.786, 0.13, 23.323], [8.489, 5.385, 23.697], [8.492, 1.885, 23.698], [8.331, 9.268, 17.082], [3.236, 5.388, 23.693], [0.91, 10.582, 18.586], [4.196, 2.47, 16.742], [7.116, 8.883, 22.227], [3.271, 7.142, 21.737], [0.75, 3.635, 21.931], [3.239, 1.885, 23.692], [4.528, 7.134, 23.322], [5.68, 1.882, 23.749], [0.978, 5.058, 17.97], [8.574, 0.769, 18.075], [8.489, 8.882, 23.7], [2.989, 7.11, 19.607], [4.998, 0.253, 15.463], [1.163, 10.341, 12.927], [6.074, 7.136, 10.53], [8.047, 9.262, 12.975], [7.567, 1.6, 18.472], [2.015, 6.833, 17.859], [8.302, 5.231, 14.449], [0.479, 7.316, 11.285], [8.087, 2.845, 14.081], [2.643, 3.573, 15.363], [9.225, 7.08, 18.385], [7.49, 4.384, 17.849], [10.006, 10.289, 16.259], [9.533, 0.794, 13.388], [2.779, 2.78, 16.55], [1.526, 8.956, 16.782], [7.877, 7.403, 18.307], [7.618, 4.054, 14.479], [2.628, 9.623, 14.772], [4.92, 9.282, 13.373]]}, "run_times": ["melt and quench of 2 cells with the learned potential PET-MAD, 64 runs (164 atoms): 2,577 to 6,967 s each on 4 vCPUs (AMD EPYC, Intel Xeon).", "r²SCAN relaxation, 128 runs (164 atoms): 108 to 1,309 s each on 16 vCPUs (AMD EPYC, Intel Xeon).", "HSE06 single point, 4 runs (164 atoms): 462 to 639 s each on 16 vCPUs (AMD EPYC)."]}